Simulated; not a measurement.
{"formula": "Sc2Pt3Si2", "space_group": "Pbam", "property": "surface energy and work function", "of": {"face": "(1 0 0)", "termination": "Pt, with Sc at 0.53 Å beneath it as cut"}, "method": {"name": "r²SCAN on a slab", "program": "dft", "known_error": "In our r²SCAN tests, work functions were 0.2 eV too low on average and up to 0.7 (37 faces of 16 crystals), and five elements' mean surface energies within 21% of measurement; compounds' are untested."}, "notes": ["The surface stress is rough: in our test on one face of a metal, it went from 0.8 to 1.9 N/m with the mesh and the thickness.", "The cut breaks 17.1 Sc–Pt (2.90 to 3.19 Å), 11.4 Pt–Pt (2.93 Å), 11.4 Pt–Si (2.50 to 2.55 Å), 11.4 Sc–Si (2.87 Å) and 5.7 Sc–Sc (3.48 Å) bonds per nm², for the two new faces together.", "The slab is bare and stoichiometric. A learned potential (PET-OMat) chose its cut and starting positions, from which r²SCAN relaxed it. A reconstruction may have been missed, and no other thickness was tried.", "The values leave out spin–orbit coupling."], "structure": {"cell": {"a": 6.378, "b": 8.686, "c": 4.051}, "sites": [["Sc", "4g", 0.1087, 0.3305, 0], ["Pt", "2a", 0, 0, 0], ["Pt", "4h", 0.1911, 0.588, 0.5], ["Si", "4h", 0.0744, 0.8508, 0.5]], "relaxed_in": "r²SCAN", "starting_structure": "a measured one from the Crystallography Open Database", "slab": {"atoms": 28, "thickness_A": 12.8, "surface_cell": {"a": 4.05, "b": 8.69, "gamma": 90.0}}}, "values": {"surface_energy_J_per_m2": 1.83, "work_function_eV": 4.04, "tensile_surface_stress_averaged_over_directions_N_per_m": 0.9, "outer_atoms_move_out_from_slab_middle_A": {"Pt": -0.32}}, "ground_state": {"method": "r²SCAN", "program": "dft", "energy_above_hull_meV_per_atom": 0, "magnetic_order": "none"}, "run_times": {"this_property": ["The learned potential PET-OMat, first guess at the structure, which DFT may not use (14 atoms): 11 s on 4 vCPUs (AMD EPYC).", "The learned potential PET-OMat, screening and relaxations of candidate slabs, 3 runs (at most 112 atoms): from 33 s (1 face) to 3.4 min (13 faces) on 16 vCPUs (Intel Xeon), summing to 4.6 min.", "r²SCAN relaxation in a fixed cell, 3 runs (cell with vacuum): from 44 s (28 atoms, 45 k-points, 6 steps) to 1.8 min (70 atoms, 20 k-points, 5 steps) on 16 vCPUs (Intel Xeon), summing to 3.4 min.", "r²SCAN single point, 5 runs: from 28 s (14 atoms, 1,078 k-points) to 96 s (70 atoms, 42 k-points, cell with vacuum) on 16 vCPUs (Intel Xeon), summing to 4.6 min.", "r²SCAN single point (14 atoms, 1,092 k-points): 57 s on 4 vCPUs (AMD EPYC 9R45).", "Together these used 3.4 vCPU-hours.", "These runs were for 3 cuts of its faces together."]}}